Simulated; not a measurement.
{"formula": "HfFeRhGa", "space_group": "F-43m", "property": "surface energy and work function", "of": {"face": "(1 1 1)", "terminations": ["Hf, with Rh at 0.88 Å beneath it as cut", "Fe, with Ga at 0.89 Å beneath it as cut"]}, "method": {"name": "r²SCAN on a slab", "program": "dft", "known_error": "In our r²SCAN tests on four faces of Fe and Ni, work functions were 0.25 to 1.0 eV too low, and Fe's mean surface energy matched measurement; other magnets' are untested."}, "notes": ["The slab was started in the crystal's magnetic order, and no other was tried at the face.", "The surface stress is rough: in our test on one face of a metal, it went from 0.8 to 1.9 N/m with the mesh and the thickness.", "The moments are sizes, for each element's outermost atoms, however deep those lie. Each is within a sphere whose radius is about 0.4 of its atom's shortest bond, so a change in that bond at the face changes the value by that alone.", "The cut breaks 18.4 Fe–Rh (3.07 Å), 18.4 Hf–Fe (2.66 Å), 18.4 Hf–Ga (3.07 Å), 6.1 Fe–Ga (2.65 Å), 6.1 Hf–Rh (2.66 Å) and 6.1 Rh–Ga (2.66 Å) bonds per nm², for the two new faces together.", "The slab's two sides differ, so its energy and stress are their means, and any pair of numbers is in the order of the terminations.", "The slab is bare and stoichiometric. A learned potential (PET-OMat) chose its cut and starting positions, from which r²SCAN relaxed it, with its middle held. A reconstruction may have been missed, and no other thickness was tried.", "The values leave out spin–orbit coupling.", "The remaining notes are on the crystal's structure and ground state.", "r²SCAN puts the magnetic metals Cr, Fe and Co too low in energy beside many of their compounds, so one that has been made can seem unstable, most of all where that element is among its competing phases.", "r²SCAN can give a metal moments that are too large, or that the real one lacks, and can choose the wrong order."], "structure": {"cell": {"a": 6.139}, "sites": [["Hf", "4a", 0, 0, 0], ["Fe", "4c", 0.25, 0.25, 0.25], ["Rh", "4d", 0.75, 0.75, 0.75], ["Ga", "4b", 0.5, 0.5, 0.5]], "relaxed_in": "r²SCAN", "starting_structure": "a calculated one from the Open Quantum Materials Database", "slab": {"atoms": 16, "thickness_A": 14.2, "surface_cell": {"a": 4.34, "b": 4.34, "gamma": 120.0}}}, "values": {"mean_surface_energy_J_per_m2": 2.04, "work_function_eV": [3.14, 3.71], "mean_tensile_surface_stress_averaged_over_directions_N_per_m": 2.0, "outer_atoms_move_out_from_slab_middle_A": [{"Hf": -0.07}, {"Fe": -0.15}], "moment_within_spheres_of_topmost_atoms_μB": [{"Fe": 1.12}, {"Fe": 3.04}], "their_moment_within_spheres_in_the_crystal_μB": [{"Fe": 1.08}, {"Fe": 1.08}]}, "ground_state": {"method": "r²SCAN", "program": "dft", "energy_above_hull_meV_per_atom": 107, "magnetic_order": "antiferromagnetic"}, "notes_on_the_results": {"notes": ["Another cut of this face gives 2.13 J/m², as the mean of its two sides."]}, "run_times": {"this_property": ["The learned potential PET-OMat, first guess at the structure, which DFT may not use (8 atoms): 9 s on 4 vCPUs (AMD EPYC).", "The learned potential PET-OMat, screening and relaxations of candidate slabs, 3 runs (at most 96 atoms): from 27 s (1 face) to 82 s (8 faces) on 16 vCPUs, summing to 2.5 min.", "r²SCAN relaxation in a fixed cell, 5 runs (spin-polarised, cell with vacuum): from 41 s (16 atoms, 81 k-points, 5 steps) to 12 min (32 atoms, 45 k-points, 6 steps) on 16 vCPUs, summing to 19 min.", "r²SCAN single point, 9 runs (spin-polarised): from 50 s (8 atoms, 1,690 k-points) to 8.9 min (32 atoms, 91 k-points, cell with vacuum) on 16 vCPUs, summing to 33 min.", "Together these used 14 vCPU-hours.", "These runs were for 5 cuts of its faces together."]}}